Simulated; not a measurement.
{"formula": "Y4O4Te3", "space_group": "Amm2", "property": "refractive index and optical absorption", "method": {"name": "r²SCAN by independent particles, moved to HSE06's gap, without excitons, local fields, phonons or spin–orbit coupling", "program": "dft", "known_error": "In our tests on 54 crystals with direct gaps over 1.2 eV, it missed the refractive index measured below the gap by 3% on average, while Abbe numbers were about a quarter too high, and absorption near the edge was often only half the measured."}, "notes": ["If p, d or f levels of Te form a band edge, spin–orbit coupling mixes them, which can brighten a weak or forbidden transition, though not one that parity forbids, and can shrink the spread between polarisations.", "The onsets share the error of HSE06's gap. In our tests on 150 semiconductors to which it gave 1 to 4 eV, HSE06 missed the measured gap by 0.3 eV on average, and was up to about 1 eV too narrow in ionic ones.", "Coordinates of k are in the reciprocal axes of the conventional cell."], "values": {"refractive_index_at_long_wavelengths": 3.15, "electronic_permittivity": 10.8, "refractive_index_at_589_nm": 2.86, "refractive_index_at_589_nm_by_polarisation": {"along a": 3.26, "along b": 2.73, "along c": 2.59}, "birefringence_at_long_wavelengths": 2.025, "birefringence_at_589_nm": 0.667, "abbe_number": null, "onset_of_direct_absorption_at_1_per_μm_eV": 1.61, "onset_above_band_gap_eV": 0.55, "onset_of_direct_absorption_at_10_per_μm_eV": 1.7, "direct_absorption_at_589_nm_per_μm": 41, "efficiency_of_an_ideal_solar_cell_0.5_μm_thick_by_direct_absorption_percent": 17.8}, "structure": {"cell": {"a": 8.764, "b": 3.943, "c": 12.937}, "sites": [["Y", "2a", 0, 0, 0], ["Y", "2b", 0.5, 0, 0.0174], ["Y", "4c", 0.2391, 0, 0.6583], ["O", "2a", 0, 0, 0.5751], ["O", "2b", 0.5, 0, 0.6037], ["O", "4c", 0.245, 0, 0.0743], ["Te", "2a", 0, 0, 0.2959], ["Te", "4c", 0.3409, 0, 0.3462]], "relaxed_in": "r²SCAN", "starting_structure": "a calculated one from the Alexandria database"}, "ground_state": {"method": "r²SCAN", "program": "dft", "energy_above_hull_meV_per_atom": 105, "magnetic_order": "none"}, "notes_on_the_results": {"notes": ["Every transition is moved up by 0.30 eV, which makes the least direct gap 1.07 eV, as in HSE06. That is also its band gap, to within 0.02 eV.", "The transition across r²SCAN's least direct gap, at the zone-boundary point k = (0.5, 0, 0), is forbidden or nearly so: its Kane energy 2|p|²/m is under 0.01 eV. The first transition at that point whose mean Kane energy is 1 eV or more lies 0.56 eV higher.", "Direct absorption that is under 1 per μm, but can still matter in a thick piece, begins at the least direct gap of 1.07 eV.", "Some polarisation reaches 1 per μm at 1.60 eV, and at 2.84 eV all of them do, a spread of 1.24 eV. By axis, it is first reached at 1.60 eV along a, 2.84 eV along b and 2.65 eV along c.", "Up to 8 eV, the mean ε₂, smoothed by 0.1 eV, has peaks of 26 at 1.9 eV and 7.7 at 4.7 eV.", "Light of 589 nm lies above the direct gap, so the index there is the real part of a complex one, which we haven't tested and which can change fast with the wavelength. The mean index doesn't rise from 656 nm to 486, where it is 4.08 and 2.44, so it has no Abbe number.", "The mean indices, the absorption, its onsets and the efficiency are from n and k averaged over the three principal polarisations, whose permittivities are the eigenvalues of the complex tensor. The electronic permittivity is the mean of those eigenvalues in the static limit, and so needn't be the mean index squared. At 589 nm the three polarisations have indices of 2.59, 2.73 and 3.26, and coefficients 4πk/λ of 0.42, 0.41 and 122 per μm. Where the polarisations differ much, a real film or powder can be far from their mean, depending on its grains' size and orientation. Strong transitions at lower photon energies push at least one polarisation's ε₁ near or below zero there. Local fields and those transitions' lifetimes would move and weaken that resonance, so the values at this wavelength are only rough.", "Sunlight (AM1.5G) offers 45.2 mA/cm² above the band gap of 1.06 eV, of which a film 500 nm thick on a mirror, with no reflection at its front, absorbs 25.6. With only the radiative loss of a perfect absorber with that gap, a film's efficiency would be 17.8%.", "The remaining notes are on the crystal's structure and ground state.", "At its size, the gap in r²SCAN is typically 20 to 40% too narrow, by our tests, and can be under half the real one."]}, "run_times": {"this_property": ["HSE06 single point with band energies (11 atoms, 81 k-points, bands at 5 k-points): 25 s on 16 vCPUs (AMD EPYC).", "r²SCAN single point with independent-particle optics (11 atoms, 144 k-points, 122 bands, k·p interpolation between the k-points): 66 s on 4 vCPUs (AMD EPYC).", "r²SCAN single point with independent-particle optics (11 atoms, 144 k-points, 1 k-point for the optics, 36 empty bands): 21 s on 4 vCPUs (AMD EPYC).", "Together these used 12 vCPU-minutes."]}}